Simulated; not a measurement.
{"formula": "KLiSn", "space_group": "I4/mmm", "property": "Mössbauer parameters", "of": {"nucleus": "119Sn"}, "method": {"name": "r²SCAN", "program": "dft", "known_error": "In our tests its isomer shifts missed 27 measured ones by 0.12 mm/s on average, and its splittings were typically a quarter off, and too large for tin(II)."}, "notes": ["The parameters are for atoms at rest. Velocities are for the γ ray of 23.87 keV. The splitting has the sign of eQVzz, for the excited level's tabulated quadrupole moment Q of −132 mb (Stone, IAEA, INDC(NDS)-0833, 2021).", "The isomer shift is against CaSnO₃ or SnO₂, from the density at the nucleus by a straight line that is fitted to the measured shifts of 27 sites. How well it ranks similar crystals hasn't been tested.", "Spin–orbit coupling is left out, which can move the gradients at and beside Sn. In our tests it moved some heavy elements' by next to nothing, and Bi's in Bi₂Se₃ by over half."], "structure": {"cell": {"a": 4.995, "c": 15.791}, "sites": [["K", "4e", 0, 0, 0.1766], ["Li", "4c", 0, 0.5, 0], ["Sn", "4e", 0, 0, 0.4098]], "relaxed_in": "r²SCAN", "starting_structure": "a calculated one from the Alexandria database"}, "values": {"sites": {"Sn": {"isomer_shift_mm_per_s": 2.14, "quadrupole_splitting_mm_per_s": 0.08, "Vzz_1e21_V_per_m2": -1.02, "asymmetry": 0, "Vzz_axis": "along c (towards a neighbouring Sn)"}}}, "ground_state": {"method": "r²SCAN", "program": "dft", "energy_above_hull_meV_per_atom": 10, "magnetic_order": "none"}, "notes_on_the_results": {"notes": ["By Löwdin's projections, Sn's valence shell holds 1.61 s and 3.50 p electrons, of which the p orbital along the axis of Vzz holds 1.05 electrons, and the two across it 1.23 each on average. These counts move charge from anions to cations, so they compare only between sites with like neighbours, and to about 0.03 electron. In our tests an imbalance of under 0.2 electron followed the gradient poorly. In a few test crystals an s electron was worth about +3.6 mm/s of shift, and a p electron −0.4."]}, "run_times": {"this_property": ["r²SCAN single point with electric field gradients (6 atoms, 2,304 k-points): 11 s on 16 vCPUs (Intel Xeon).", "r²SCAN single point with electric field gradients (6 atoms, 972 k-points): 24 s on 4 vCPUs (Intel Xeon).", "r²SCAN single point (6 atoms, 512 k-points): 16 s on 4 vCPUs (Intel Xeon).", "Together these used 5.6 vCPU-minutes."]}}